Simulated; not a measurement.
{"formula": "LuY15O24", "space_group": "C2", "property": "piezoelectric response", "method": {"name": "r²SCAN, from the Berry phases and stresses of strained cells, the Born charges and the vibrations at Γ, at 0 K", "program": "dft", "known_error": "In our tests of r²SCAN on three crystals like wurtzite, d₃₃ was 2 to 20% from the measured one, and a soft crystal's coefficients, or those whose electrons' and atoms' parts largely cancel, can be much further off."}, "notes": ["The coefficients are the independent ones of one domain, in Voigt's notation, with x along a and y in the plane of a and b. e is for a held strain, and d for a free crystal. Both change sign in the inverted crystal.", "The remaining notes are on the crystal's structure and ground state.", "The gap in r²SCAN is typically 20 to 30% too narrow, by our tests."], "caution": "Some of these results are doubtful; see the notes after them.", "values": {"largest_longitudinal_e_C_per_m2": 0.03, "largest_longitudinal_d_pC_per_N": 0.1, "largest_shear_d_pC_per_N": 0.3, "size_of_hydrostatic_d_pC_per_N": 0.1, "largest_longitudinal_g_mV_m_per_N": 1.3, "largest_thickness_coupling_k2_percent": 0.0, "largest_shear_thickness_coupling_k2_percent": 0.0, "largest_clamped_film_e31f_C_per_m2": 0.02, "largest_harvesting_figure_GPa": 0.0, "e_C_per_m2": {"e14": -0.01, "e16": -0.01, "e21": -0.02, "e22": -0.01, "e23": -0.02, "e25": 0.0, "e34": -0.02, "e36": 0.0}, "d_pC_per_N": {"d14": -0.1, "d16": -0.1, "d21": 0.0, "d22": 0.0, "d23": -0.1, "d25": 0.0, "d34": -0.3, "d36": 0.0}, "elastic_constants_GPa": {"C11": 243, "C12": 113, "C13": 93.8, "C22": 224, "C23": 113, "C33": 244, "C44": 76.1, "C55": 55.7, "C66": 74.2, "C15": 0.1, "C25": 0.0, "C35": -0.1, "C46": -0.1}}, "structure": {"cell": {"a": 14.973, "b": 10.594, "c": 10.593, "beta": 134.95}, "sites": [["Lu", "2a", 0, 0.0005, 0], ["Y", "2a", 0, 0.4996, 0], ["Y", "2b", 0, 0.4345, 0.5], ["Y", "2b", 0, 0.9348, 0.5], ["Y", "4c", 0.0001, 0.2166, 0.2495], ["Y", "4c", 0.0008, 0.7181, 0.25], ["Y", "4c", 0.2169, 0.9677, 0.9676], ["Y", "4c", 0.218, 0.467, 0.4684], ["Y", "4c", 0.2496, 0.2166, 0.2816], ["Y", "4c", 0.2494, 0.7179, 0.2168], ["O", "4c", 0.0964, 0.8492, 0.9893], ["O", "4c", 0.0985, 0.0874, 0.7078], ["O", "4c", 0.0985, 0.3469, 0.2077], ["O", "4c", 0.0985, 0.5874, 0.4892], ["O", "4c", 0.1284, 0.0741, 0.2777], ["O", "4c", 0.1302, 0.358, 0.7821], ["O", "4c", 0.1298, 0.5773, 0.9779], ["O", "4c", 0.1301, 0.858, 0.479], ["O", "4c", 0.139, 0.1182, 0.0201], ["O", "4c", 0.1407, 0.315, 0.5203], ["O", "4c", 0.1413, 0.6185, 0.2615], ["O", "4c", 0.1411, 0.8153, 0.7622]], "relaxed_in": "r²SCAN", "starting_structure": "a guess, made by putting other elements into another crystal's structure, and relaxing or resizing it with learned potentials"}, "ground_state": {"method": "r²SCAN", "program": "dft", "energy_above_hull_meV_per_atom": 1, "magnetic_order": "none"}, "notes_on_the_results": {"notes": ["The longitudinal e is largest in size along (x, y, z) = (0.09, 0.65, 0.75), at −0.03 C/m². Of that, 0.00 comes from the electrons with the atoms held, and −0.03 from the atoms' shifts.", "A plate's most nearly longitudinal thickness vibration has a coupling k² of under 0.1%, however the plate is cut. A shear thickness vibration's k² is under 0.1% in any cut.", "In a film that its substrate holds in the plane, the transverse coefficient e₃₁,f, which is the charge on its faces for a stretch in the plane, is up to 0.02 C/m² in size, with the film's normal along (x, y, z) = (0.21, 0.54, 0.81). The harvesting figure e₃₁,f²/ε is under 0.1 GPa.", "In size, the largest longitudinal d is 0.1 pC/N, along (x, y, z) = (0.10, 0.58, 0.80). The largest voltage coefficient g of a plate with electrodes on its faces, which is d over the free crystal's permittivity, both along its normal, is 1.3 mV m/N, along (x, y, z) = (0.10, 0.59, 0.80). The largest shear coefficient of any cut is 0.3 pC/N in size, with the field along (x, y, z) = (0.13, 0.00, 0.99), and the shear in a plane that contains the field. The hydrostatic coefficient, which is the polarisation that an equal pressure on all sides gives, is 0.1 pC/N in size. For a field along the polar axis, in whichever sense gives the larger result, the least of the three principal strain coefficients is 0.0 pC/N. That is no further from zero than its error of 0.8 pC/N, so its sign isn't settled.", "No total e here reaches 0.1 C/m², and two programs' values can differ by 0.02 C/m², so e and the figures that follow from it are rough."]}, "run_times": {"this_property": ["r²SCAN DFPT Γ-point phonons, permittivity and Born charges with their ground state (40 atoms, 24 k-points, further k-points of its own for the field's response): 7.2 min on 16 vCPUs (Intel Xeon).", "r²SCAN single point with Berry-phase polarisation, 9 runs (40 atoms, 3×3×3 k-mesh): 17 to 34 s each on 16 vCPUs (Intel Xeon), summing to 3.7 min.", "Together these used 2.9 vCPU-hours."]}}